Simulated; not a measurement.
{"formula": "Li2OsO4", "space_group": "P-1", "property": "orbital make-up of the electronic states", "method": {"name": "r²SCAN, with Löwdin's projections of the states", "program": "our DFT code", "known_error": "In our tests on 61 crystals, our DFT code and VASP agreed within 0.05 eV on a centre and 1 point on a share nine times in ten, but another choice of orbitals often changes a share by 10 to 60% of itself, and typically moves a centre by 0.1 eV, or by 0.3 for an early metal's d and 0.7 for a metal's p."}, "notes": ["Our DFT code projects the states on free atoms' orbitals, made orthogonal by Löwdin's method, and our own script averages over energy, so counts and shares are approximate.", "A shell's centre is the mean energy of the middle 80% of its filled states, over all its element's atoms, and its marks are the means around their 10% and 90% points. Its count includes its share of the bonds, so a formally empty shell has one too.", "What a shell has below the lowest energy that is counted, as in the 2s bands of N, O and F, is left out, so its count can be short.", "Energies are from the valence-band top, and states are counted down to −12 eV. A shell may have gaps between its marks, so its centre is a mean and needn't be a level. Weight in a distant band can pull a mark far out, and the centre too.", "The shares of the highest filled and the lowest empty state are means over any states that are degenerate with them. Those within 0.3 eV can differ, since a flatter band nearby can outweigh that state.", "The rest of the states lies in shells that aren't named, such as most elements' outer s, or in no orbital, as between the atoms. Most metals' empty p shells aren't projected on, so their neighbours' counts and shares take in part of that weight.", "These states are calculated without spin–orbit coupling, which would split Os 5d.", "The remaining notes are on the crystal's structure and ground state.", "The magnetic orders were compared without spin–orbit coupling, which is strong on Os, and can change which is lowest.", "r²SCAN can choose the wrong magnetic order, or give one to a crystal that really has none."], "caution": "The crystal's structure or ground state is in some doubt; see the notes after the results.", "structure": {"cell": {"a": 5.203, "b": 5.383, "c": 5.765, "alpha": 114.76, "beta": 90.44, "gamma": 92.41}, "sites": [["Li", "2i", 0.1969, 0.0898, 0.1764], ["Li", "2i", 0.2878, 0.8381, 0.5069], ["Os", "2i", 0.2452, 0.4749, 0.8401], ["O", "2i", 0.0814, 0.7173, 0.1987], ["O", "2i", 0.1525, 0.7626, 0.7802], ["O", "2i", 0.3448, 0.2238, 0.5341], ["O", "2i", 0.4053, 0.3257, 0.0492]], "relaxed_in": "r²SCAN", "starting_structure": "a calculated one, made by putting other elements into a structure from the Materials Project or the Crystallography Open Database and relaxing it with the learned potential PET-OMat"}, "values": {"filled_shells": {"Os 5d": {"electrons_per_atom": 5.1, "centre_eV": -5.43, "lower_mark_eV": -7.6, "upper_mark_eV": -0.4}, "O 2p": {"electrons_per_atom": 4.9, "centre_eV": -4.17, "lower_mark_eV": -7.1, "upper_mark_eV": -2.0}}, "shares_within_0.3_eV_of_the_valence_band_top_percent": {"O 2p": 49, "Os 5d": 47, "the rest": 3}, "shares_within_0.3_eV_of_the_conduction_band_bottom_percent": {"Os 5d": 53, "O 2p": 43, "the rest": 4}, "shares_of_the_highest_filled_state_percent": {"O 2p": 50, "Os 5d": 47, "the rest": 3}, "shares_of_the_lowest_empty_state_percent": {"Os 5d": 52, "O 2p": 44, "the rest": 4}}, "ground_state": {"method": "r²SCAN", "program": "our DFT code", "energy_above_hull_meV_per_atom": 8, "magnetic_order": "antiferromagnetic"}, "notes_on_the_results": {"notes": ["The remaining notes are on the crystal's structure and ground state.", "The crystal's relaxation began in space group C2/c with 14 atoms in the primitive cell, and didn't keep that symmetry.", "Without a U, the gap in r²SCAN of a compound with moments on an open d shell can be several times too narrow."]}, "run_times": {"this_property": ["Our DFT code, r²SCAN single point with density of states (28 atoms, 96 k-points, 768-point k-mesh for the density of states, spin-polarised): 49 s on 16 vCPUs (AMD EPYC)."]}}